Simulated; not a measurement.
{"formula": "CoCr2O4", "space_group": "Fd-3m", "property": "relaxed structure and ground state", "method": {"name": "r²SCAN+D4", "program": "dft", "in_general": "The crystal is relaxed with density functional theory in a plane-wave PAW code, using r²SCAN+D4, with spin. That is r²SCAN, a meta-GGA functional, with the D4 correction for dispersion forces. DFT starts from a learned potential's guess (PET-MAD or PET-OMat) where that lies near the starting structure, and from the starting structure too where the guess goes far. A few collinear magnetic orders are tried wherever a moment survives, and the relaxation keeps the starting symmetry unless such an order lowers it. All this is at 0 K, for perfectly ordered crystals, without zero-point energy, spin–orbit coupling or a Hubbard U. D4 adds an attraction between pairs of atoms, whose strength goes by their elements, their numbers of neighbours and their estimated charges, and a term for triples. For many elements the pairs' strength can change abruptly with the number of neighbours, which put steps of up to 40 meV per atom in the energies of their measured crystals as we scaled the cells. Such steps turned up with Be, Na, Mg, K, Ca, Cr, Mn, Fe, Co, Ni, Rb, Sr, Tc, Ru, Pd, In, Sn, Cs, Ba, Eu, Re, Os, Tl and Pb, though seldom with some of them. Smaller ones, of up to about 7 meV per atom, also turned up with some of the other elements, most often Mo and W."}, "notes": ["The dispersion term of r²SCAN+D4 can change abruptly with an atom's number of neighbours. As we scaled measured crystals' cells, this put steps of up to 41 meV per atom in the energies of some with Cr, and of up to 9 meV per atom in the energies of some with Co. We didn't check this crystal or its elements' references for such a step. One could make its cell and energy wrong."], "structure": {"origin_choice": 2, "cell": {"a": 8.292}, "sites": [["Co", "8a", 0.125, 0.125, 0.125], ["Cr", "16d", 0.5, 0.5, 0.5], ["O", "32e", 0.2613, 0.2613, 0.2613]], "relaxed_in": "r²SCAN+D4", "starting_structure": "a measured one from the Crystallography Open Database", "before_relaxation": {"space_group": "Fd-3m", "origin_choice": 2, "cell": {"a": 8.335}, "sites": [["Co", "8a", 0.125, 0.125, 0.125], ["Cr", "16d", 0.5, 0.5, 0.5], ["O", "32e", 0.261, 0.261, 0.261]]}}, "values": {"volume_Å3_per_atom": 10.18, "density_g_per_cm3": 5.29, "formation_energy_eV_per_atom": -2.182, "band_gap_eV": 1.66, "least_direct_gap_eV": 1.68, "magnetic_order": "ferrimagnetic", "net_spin_moment_μB_per_formula_unit": 3.0, "largest_atomic_spin_moment_μB": 2.41}, "measured": ["Measured at an unlisted temperature: a = 8.335 Å (Polyhedron, 1986; COD 9013147). The relaxed volume is 1.5% smaller. In the measured cell, the relaxed fractional coordinates put every atom within 0.01 Å of its measured place."], "notes_on_the_results": {"notes": ["Relaxed CoCr₂O₄: space group Fd-3m, 14 atoms in the primitive cell, 10.18 Å³ per atom, 5.29 g/cm³", "Neighbours: Co has 4 O at 1.96 Å [CoO₄ tetrahedron]. Cr has 6 O at 1.98 Å [CrO₆ octahedron, angles 84 to 96°]. O has 1 Co at 1.96 Å and 3 Cr at 1.98 Å. The shortest Cr–Cr distance is 2.93 Å, Co–Cr 3.44 Å and Co–Co 3.59 Å.", "Formation energy: −2.182 eV per atom, from ferromagnetic fcc Co (space group Fm-3m; r²SCAN+D4 puts this form 26 meV per atom lower than hcp Co), antiferromagnetic bcc Cr (space group Im-3m) and O₂ molecules.", "Magnetism: ferrimagnetic, with a net moment of 3.00 μB per formula unit (μ₀M = 0.491 T). Spins are parallel out to 2.93 Å, and opposed in all of the Co–Cr pairs at 3.44 Å and in none of the Co–Co pairs at 3.59 Å. The moments within atomic spheres, whose radii are about 0.4 of each atom's shortest bond and so grow with it, are Co −2.38, Cr 2.41, O −0.03 μB.", "This is the lowest state found from 11 collinear starts. On the structure relaxed from parallel spins, rougher runs with fewer k-points give the states these energies in meV per Co or Cr atom, by the share of pairs that are opposed: this order (none of Cr–Cr at 2.94 Å, all of Co–Cr at 3.45 Å and none of Co–Co at 3.60 Å), −84; half of Cr–Cr at 2.94 Å, 3/4 of Co–Cr at 3.45 Å and none of Co–Co at 3.60 Å, −79; 2/3 of Cr–Cr at 2.94 Å, half of Co–Cr at 3.45 Å and half of Co–Co at 3.60 Å, −66; parallel, 0. With each relaxed and with the full k-points, this state lies 86 meV per Co or Cr atom below parallel spins. The list leaves out further states, from −66 up.", "Band gap (r²SCAN+D4): 1.66 eV, indirect, from a point near k = (0.81, 0.33, 0.05) to a point near k = (0.9, 0, 0). At their nearest, the two edges' k-points lie 0.27 Å⁻¹ apart. Both edges belong to the majority spin. The least direct gap within one spin is 1.68 eV, at a point near k = (0.9, 0, 0). Here k is in the reciprocal axes of the conventional cell."]}, "run_times": {"this_calculation": ["r²SCAN+D4 single point, 14 runs: from 7 s (14 atoms, 4×4×4 k-mesh, light settings) to 50 s (14 atoms, 4×4×4 k-mesh, spin-polarised, light settings) on 4 vCPUs, summing to 6.2 min.", "r²SCAN+D4 single point (28 atoms, 32 k-points, spin-polarised, light settings): 14 s on 16 vCPUs (AMD EPYC).", "r²SCAN+D4 relaxation, 3 runs (14 atoms, 4×4×4 k-mesh, spin-polarised): from 51 s (5 steps) to 67 s (7 steps) on 4 vCPUs, summing to 2.9 min.", "r²SCAN+D4 single point with band energies (14 atoms, 7×7×7 k-mesh, bands at 34 k-points, spin-polarised): 9 s on 16 vCPUs (AMD EPYC).", "r²SCAN+D4 single point with band energies, 2 runs (14 atoms, 7×7×7 k-mesh, spin-polarised): 20 s (bands at 6 k-points) and 36 s (bands at 20 k-points) on 4 vCPUs (AMD EPYC).", "Together these used 46 vCPU-minutes."]}}